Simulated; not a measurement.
{"material": "P6₃/mmc C(0001) on P6/mmm LaGa₂(0001)", "family": "joints between two conductors", "design": {"substrate": "LaGa2", "film": "C P6_3/mmc", "fit": 1}, "method": "One abrupt interface between two stoichiometric slabs in vacuum, at 0 K, with the film strained to the substrate. Indices are on the axes of each space group's standard setting. Each crystal was relaxed beforehand in r²SCAN+rVV10 in VASP. The learned potential PET-MAD ranked its faces and endings, and with D3 chose the arrangement, and but for magnetic metals and some other magnets set the film's thinning and inner displacements and each slab's far face, which DFT holds as they are. r²SCAN+rVV10 in our DFT code (PAW, 480 eV, dipole correction) relaxed up to 6 Å on each side of the interface, and the same atoms of each slab alone, for up to three pairs of endings. The values are those of the pair with the highest work of separation less the cost of its two cuts, which is the potential's less what the bare slabs gain in DFT.", "check_against_measurements": {"summary": "The works were compared with published values for 30 pairs. The 6 pairs of solid elements, whose values rest on estimated surface energies, were 0.27 J/m² off (root mean square), but the 24 of a metal on a carbide, nitride or boride, mostly measured as liquid drops and then raised by 28% (the median by which the solid metals' calculated surface energies exceed their liquids' measured surface tensions), were 1.3 J/m² too high on average, and their differences hardly beat predicting none (1.15 against 1.26 J/m²). The work functions of 41 faces, nearly all of elements, were 0.31 eV off, and 0.11 eV too low on average. Works between other compounds, and the distance, are unchecked. About a fifth of the library was added after this comparison: most of its magnets, ordered alloys and semimetals, every crystal of over 24 atoms, and those with Pr, Nd or a noble gas.", "properties": {"work of separation": {"bar": "missed, with an error in a change of 1.18 J/m², against a bar of 0.45 and 1.44 for predicting no change", "least_change_taken_as_resolved": "1.45 J/m²"}, "contact potential": {"bar": "missed, with an error in a change of 0.41 eV, against a bar of 0.30 and 0.82 for predicting no change", "least_change_taken_as_resolved": "0.45 eV"}}}, "warnings": ["Nothing tests how far the two crystals would react in time, or whether this interface could be grown. Other faces, endings or oxygen contents can give very different values."], "caution": "Some of these results are doubtful; see the notes after them.", "substrate": {"formula": "LaGa2", "space_group": "P6/mmm", "lattice_lengths_A": [4.283, 4.283, 4.457], "face": "(0001)", "cells_in_the_ending": 1, "outer_planes_before_relaxing": "La, Ga₂ at 2.2 Å", "on_the_relaxed_bare_face": "each element's outermost atom lies at a depth of 0.0 Å for La and 2.0 Å for Ga", "bare_work_function_eV": 3.44}, "film": {"formula": "C", "space_group": "P6_3/mmc", "lattice_lengths_A": [2.456, 2.456, 6.64], "face": "(0001)", "cells_in_the_ending": 1, "outer_planes_before_relaxing": "C₂, C₂ at 3.3 Å", "note": "The lattice lengths are the unstrained crystal's, and the bare levels the strained film's.", "bare_work_function_eV": 4.35}, "fit": "3 cells of C(0001) on 1 of LaGa₂(0001), with [01-10] along [11-20], in 15.9 Å² and 33 atoms; the film is strained by +0.7% and +0.7% in the plane and +0.3% along its normal", "values": {"work_of_separation_J_per_m2": 1.9, "shortest_distance_across_A": 2.83, "contact_potential_eV": 0.91}, "standard_errors": {"contact_potential_eV": 0.1}, "definitions": {"work_of_separation_J_per_m2": "The energy to part the interface into two relaxed slabs, with the film still strained.", "shortest_distance_across_A": "The shortest distance between an atom of the substrate and one of the film.", "contact_potential_eV": "The film's work function less the substrate's, on the bare faces that join.", "standard_errors": "Rough allowances for tied endings, a field in a slab, charge in r²SCAN's bands or a semimetal's gap on the k-mesh. They aren't statistical, and leave out the method's own error."}, "search": ["the learned potential PET-MAD, with D3's dispersion, relaxed 32 placings of 2 pairs of endings, and has a work of separation of 1.31 J/m² for this one", "LaGa₂ ends, before relaxing and in one cell of its face, in La, Ga₂ at 2.2 Å", "C ends, before relaxing and in one cell of its face, in C₂, C₂ at 3.3 Å"], "other_endings": ["in the same DFT with LaGa₂ ending in Ga₂, La at 2.2 Å, which ranks 1.55 J/m² behind: contact potential +0.01 eV and work of separation 0.39 J/m², with a bare work function of 4.34 eV for LaGa₂ and C–Ga nearest across (its joined cell's furthest atom, of Ga, moved 0.32 Å; less sure, for a rearranged bare slab)"], "bonding": "shortest distance across 2.83 Å (C–La, the film's atom first); contacts within 1.17 times their covalent radii and 0.7 Å of both atoms' shortest: C–La 37.8 per nm² at 2.83–2.85 Å", "structure": {"cell_A": [[4.283, 0.0, 0.0], [-2.142, 3.709, 0.0], [0.0, 0.0, 38.4]], "symbols": "Ga Ga La Ga Ga La Ga Ga La C C C C C C C C C C C C C C C C C C C C C C C C", "substrate_atoms": 9, "positions_from_the_learned_potential_A": [[0.0, 2.46, 7.58], [2.14, 1.23, 7.58], [-2.14, 3.71, 9.48], [-0.0, 2.47, 11.64], [2.14, 1.24, 11.64], [0.0, 0.01, 13.81], [-0.0, 2.48, 16.21], [2.14, 1.24, 15.87], [4.28, 0.01, 18.06], [-0.07, 2.49, 30.82], [3.5, 1.26, 30.82], [-0.03, 2.5, 27.32], [2.82, 2.5, 27.32], [-0.03, 2.51, 23.84], [3.54, 1.27, 23.84], [2.83, 2.5, 20.6], [1.4, 2.5, 20.59], [4.22, 0.02, 30.82], [1.36, 2.49, 30.82], [4.25, 0.03, 27.32], [2.82, 0.03, 27.32], [4.26, 0.03, 23.84], [1.4, 2.51, 23.84], [2.83, 0.03, 20.59], [1.4, 0.03, 20.6], [2.08, 1.26, 30.82], [1.36, 0.02, 30.82], [2.11, 1.27, 27.32], [0.68, 1.27, 27.32], [2.12, 1.27, 23.84], [1.4, 0.03, 23.84], [0.68, 1.26, 20.59], [3.54, 1.26, 20.59]], "relaxed_positions_A": [[0.0, 2.46, 7.58], [2.14, 1.23, 7.58], [-2.14, 3.71, 9.48], [0.0, 2.47, 11.64], [2.14, 1.24, 11.64], [-0.0, -0.0, 13.85], [-0.01, 2.46, 16.11], [2.13, 1.23, 16.08], [4.27, -0.01, 18.24], [-0.08, 2.45, 30.85], [3.48, 1.22, 30.85], [-0.05, 2.46, 27.35], [2.8, 2.46, 27.35], [0.05, 2.63, 23.99], [3.62, 1.39, 23.99], [2.83, 2.46, 20.69], [1.4, 2.45, 20.69], [4.2, -0.02, 30.85], [1.34, 2.45, 30.85], [4.23, -0.01, 27.35], [2.8, -0.01, 27.35], [4.34, 0.15, 23.99], [1.48, 2.62, 23.99], [2.83, -0.02, 20.69], [1.4, -0.02, 20.69], [2.06, 1.22, 30.85], [1.34, -0.02, 30.85], [2.09, 1.23, 27.35], [0.66, 1.23, 27.35], [2.2, 1.39, 23.99], [1.48, 0.15, 23.99], [0.69, 1.22, 20.69], [3.55, 1.22, 20.69]], "largest_force_eV_per_A": 0.068}, "notes_on_the_results": {"warnings": ["C has few states at its Fermi level, which its faces, strain or doping can therefore move, and it's calculated without spin–orbit coupling. On this k-mesh its slab shows a gap of 0.19 eV, within which that level is unsure, and the standard errors allow half of it.", "The joined cell has rearranged, moving an atom of C in C by 1.4 Å, and another search could end elsewhere.", "Alone, the slab of C has rearranged, moving an atom of C by 1.4 Å, much as in the joined cell. Its bare levels are that slab's, and the work is measured against it."]}, "run_times": ["structure search with the learned potential PET-MAD and D3 (33 atoms): 103 s on 16 vCPUs (AMD EPYC).", "r²SCAN+rVV10 relaxation of a slab in our DFT code, 2 runs (24 to 33 atoms): 16 to 83 s each on 16 vCPUs (Intel Xeon).", "r²SCAN+rVV10 single point of a slab in our DFT code, 2 runs (24 to 33 atoms): 44 to 105 s each on 16 vCPUs (Intel Xeon).", "r²SCAN+rVV10 relaxation of a slab in our DFT code, 3 runs (9 to 33 atoms): 70 to 142 s each on 16 vCPUs (Intel Xeon).", "r²SCAN+rVV10 single point of a slab in our DFT code, 3 runs (9 to 33 atoms): 91 to 286 s each on 16 vCPUs (Intel Xeon)."]}